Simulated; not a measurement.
{"material": "amorphous Ti₆₀Ta₄₀ oxide", "nominal_atomic_percent": {"O": 68.75, "Ta": 12.5, "Ti": 18.75}, "how_its_cells_were_made": "The learned potential PET-MAD-S 1.6 cooled 6 melts of about 96 atoms (starting temperature 3900 to 4100 K) at 86 to 90 K/ps, with its pressure corrected to DFT's, to 45% of their starting temperature, and then to 300 K in a few ps. VASP, in r²SCAN+rVV10 without spin, then relaxed each glass's atoms and volume at 0 K. Springs kept the hot anions from pairing. So fast a quench leaves more disorder than a real glass has, and the composition may really crystallise or unmix.", "cell": "Number 5 of 6. One cell's values scatter about the glass's.", "atoms_in_the_cell": {"O": 66, "Ta": 12, "Ti": 18}, "structure": {"method": "A learned potential's quench, last relaxed in r²SCAN+rVV10 by our DFT code.", "cubic_cell_side_angstrom": 10.773, "positions_angstrom": {"O": [[6.26, 8.43, 1.44], [8.9, 3.07, 1.66], [2.09, 2.54, 3.17], [7.89, 4.71, 3.42], [10.57, 9.79, 8.54], [4.72, 5.99, 1.06], [9.89, 10.0, 4.93], [0.08, 7.34, 9.85], [0.28, 9.24, 2.5], [2.46, 8.83, 5.84], [7.86, 9.66, 9.07], [10.18, 0.74, 1.37], [5.08, 5.67, 9.17], [8.44, 6.3, 1.13], [6.87, 4.36, 0.47], [9.67, 3.13, 7.69], [8.15, 6.9, 9.24], [10.49, 6.6, 4.62], [8.13, 1.61, 10.18], [1.48, 3.84, 8.8], [4.33, 3.28, 2.08], [5.2, 4.44, 4.27], [8.4, 7.42, 3.34], [4.05, 3.28, 7.67], [1.21, 9.83, 0.13], [10.46, 4.42, 3.46], [10.58, 1.69, 3.9], [6.2, 3.8, 6.56], [3.42, 9.57, 2.05], [8.3, 1.28, 3.52], [4.43, 8.43, 10.36], [2.16, 7.44, 3.52], [1.95, 0.01, 4.25], [4.64, 9.01, 4.34], [2.25, 7.29, 0.67], [9.31, 8.68, 0.39], [3.42, 2.46, 5.13], [8.48, 0.8, 7.24], [8.26, 9.84, 2.58], [1.08, 3.07, 6.14], [0.5, 0.71, 6.57], [7.5, 4.13, 8.67], [8.27, 3.2, 5.34], [5.03, 3.05, 9.91], [3.08, 4.36, 10.73], [2.37, 4.89, 2.44], [0.0, 1.47, 9.5], [6.3, 1.71, 7.84], [0.1, 6.59, 1.99], [8.29, 5.67, 6.24], [9.94, 4.74, 10.0], [5.76, 0.14, 2.32], [7.1, 9.73, 5.12], [2.43, 5.06, 4.87], [6.0, 1.5, 4.91], [6.26, 6.68, 5.1], [5.14, 8.55, 7.12], [9.29, 8.36, 7.05], [0.13, 5.96, 7.4], [5.59, 0.12, 10.32], [2.55, 9.64, 8.62], [4.13, 0.37, 6.72], [2.23, 1.48, 8.42], [2.43, 6.37, 8.97], [0.52, 3.21, 0.81], [2.79, 1.79, 0.13]], "Ta": [[2.26, 3.18, 1.33], [6.9, 4.9, 5.05], [1.45, 1.75, 4.85], [0.59, 8.13, 0.84], [9.79, 10.31, 6.77], [8.21, 5.26, 10.19], [2.81, 9.11, 3.9], [7.04, 0.56, 9.21], [3.75, 6.72, 10.37], [9.9, 10.63, 3.08], [4.87, 2.0, 6.31], [4.98, 9.75, 1.02]], "Ti": [[3.51, 3.98, 3.84], [3.11, 2.85, 9.33], [8.06, 2.8, 7.1], [9.23, 8.39, 9.26], [1.24, 10.72, 9.37], [8.01, 8.16, 1.72], [9.12, 3.09, 3.43], [9.33, 5.95, 2.83], [5.61, 4.13, 8.49], [1.3, 5.8, 3.69], [5.92, 8.41, 5.5], [9.85, 2.1, 0.33], [0.78, 5.66, 9.01], [3.51, 9.43, 7.15], [9.72, 6.7, 6.23], [5.09, 4.22, 0.72], [0.62, 2.49, 7.84], [6.83, 0.26, 3.8]]}}, "density": {"method": "The volume that VASP's r²SCAN+rVV10 gave after the learned potential's quench.", "known_error": "It was 4% from the measured density (root mean square) in 45 oxide glasses and dense films.", "g_per_cm3": 5.43}, "thermal_conductivity": {"method": "Calculated by the harmonic theory of Allen and Feldman, in r²SCAN+rVV10 without spin, by our plane-wave PAW DFT code. That relaxed the cell's atoms again at its volume, to 0.003 eV/Å, and found its force constants by perturbation theory, at 500 eV and Γ. They were interpolated to 4×4×4 wavevectors, with the long-ranged forces of the Born charges. A mode's diffusivity sums its couplings to the others by the heat flux, and we gave that sum's delta function a Gaussian's standard deviation of 1.2 meV, which is four spacings of the lower half of the modes. The modes have Bose–Einstein statistics, and the structure is frozen at every temperature. Anharmonicity, the long free paths of sound waves, any electrons' heat and a film's interfaces are left out.", "known_error": "It usually reads low, and it failed its check on films. For about 55 bulk oxide glasses at room temperature, it gave a median 0.8 of the measured value, and 0.65 to 1.1 for eight in ten. About a quarter of those were measured as diffusivities, which we multiplied by our own heat capacities. For 19 oxide and nitride films the median was 0.8 too, but that range was 0.5 to 1.6, and it predicted the changes between one laboratory's films no better than assuming none. In–Zn and In–Ga–Zn oxides read 0.45 to 0.75, and no oxide of Hf or Zr could be checked. Other temperatures are nearly unchecked, and the cold values can be much lower still, as Si₃N₄'s was at 100 K.", "cautions": ["Some of these results are doubtful; see the notes after them."], "at_300_k_w_per_m_k": 0.839, "along_x_y_and_z_at_300_k_w_per_m_k": [0.879, 0.831, 0.807], "by_temperature_w_per_m_k": {"100 K": 0.399, "150 K": 0.564, "200 K": 0.684, "250 K": 0.773, "300 K": 0.839, "400 K": 0.926, "500 K": 0.977, "600 K": 1.01}, "notes_on_the_results": {"cautions": ["In this cell, some interpolated modes away from Γ are imaginary, and are left out."]}}, "dielectric_response": {"method": "Perturbation theory in r²SCAN+rVV10 by our DFT code, on a shifted 2×2×2 mesh, with the ions' part from the harmonic modes at Γ. One soft mode can dominate that part in a cell.", "known_error": "These weren't themselves checked against measurements. In 356 oxide cells both constants were a median 2% above those of a method in VASP, whose static constant erred by about 25% against measured oxides. That one was 1.6 to 1.8 times too high for five of nine films with much La or Zr, and only 0.4 to 0.6 of the four highest measured constants, those of Nb₂O₅, SrTa₂O₆, LaLuO₃ and a bismuth borate.", "electronic_dielectric_constant": 4.77, "static_dielectric_constant": 22.4, "mean_born_charges_e": {"O": -2.59, "Ta": 6.55, "Ti": 5.11}}, "run_times": ["r²SCAN+rVV10 relaxation, perturbation theory with a field and Allen–Feldman sums in our DFT code (96 atoms): 504 s on 16 vCPUs (AMD EPYC)."]}